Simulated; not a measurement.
{"material": "amorphous SiO₂/largely crystalline HfO₂ with an oxide layer of 50% Po and 50% Ta", "family": "dipole layers between amorphous silica and largely crystalline hafnia", "design": {"dopant": "Po", "codopant": "Ta", "share": 50}, "added_cations_1e14_per_cm2": {"Po": 3.63, "Ta": 3.63}, "method": "Learned potentials made this structure. NEP89 quenched the two films, and PET-MAD relaxed them, and then, with every mass set to 25 u, melted the middle of the stack at 5000 K, held it at 3200 K for 4.5 ps, cooled it to 1400 K in 9 ps and then to 100 K, and relaxed it. r²SCAN at 500 eV (PAW, Γ point, dipole correction) then relaxed it for up to 12 steps, towards 0.12 eV/Å. Atoms tagged 0 stayed where the potentials put them, and those tagged 2 moved as one body. The undoped stacks' and crystalline oxides' values were calculated beforehand in the DFT code, with the same PAW files. A threshold shift is the vacuum step of a blank, which is the same stack with a layer of HfO₂, less this stack's.", "check_against_measurements": "This method missed its check: for six elements, differences between mean shifts were 0.32 V off, where 0.25 was allowed and predicting no change gives 0.44. That supports a large change's direction, and not its size. The other quantities are unchecked. No measured shift was compared for Po.", "limits": "There is no silicon channel, gate metal or fixed charge, and the layer was put at the interface by hand. The potentials have no explicit long-range electrostatics. PET-MAD's energies favour large dipoles more than r²SCAN's do, so it probably exaggerates differences between layers. The slab's free faces can set its gap. The melt's height is fixed by an assumed volume for each oxide, which the added thickness mostly repeats.", "note": "This is one small glass. Its step scatters from glass to glass by 0.6 to 1.2 V, depending on the layer, so only the mean of many is a prediction. A state's shares are as the DFT code divides it among the atoms, and another division would give other shares.", "zero_of_the_shifts": "The blank only adds HfO₂ to HfO₂, which should shift nothing, yet its vacuum step lies 0.26 ± 0.05 V from that of the stack with no layer, for an unknown cause. So the zero of these shifts is unsure by about that much, and those from the blank were mostly more negative than the measured ones.", "threshold_shift_of_all_cells_V": {"mean": -0.796, "standard_error": 0.076, "cells": 125, "mean_from_the_stack_with_no_layer": -0.512}, "r2SCAN": {"vacuum_step_hafnia_less_silica_eV": -0.965, "slab_gap_eV": 2.789, "highest_filled_state_shares": {"Si": 0.0, "O": 0.94, "Hf": 0.03, "Po": 0.01, "Ta": 0.02}, "lowest_empty_state_shares": {"Si": 0.04, "O": 0.47, "Hf": 0.0, "Po": 0.48, "Ta": 0.01}, "threshold_shift_V": -0.575, "largest_force_left_eV_per_angstrom": 0.22, "dopants": {"Po": {"effective_coordination_number": 3.43, "oxygen_bond_angstrom": 2.068, "share_of_its_oxygens_on_Si": 0.46, "share_of_its_oxygens_on_Hf": 0.08}, "Ta": {"effective_coordination_number": 5.2, "oxygen_bond_angstrom": 1.944, "share_of_its_oxygens_on_Si": 0.05, "share_of_its_oxygens_on_Hf": 0.65}}, "Si_O_Si_bridges": 43, "oxygens_on_one_Si": 10, "O_O_bonds": 0}, "structure_from_the_learned_potentials": {"cell_angstrom": [10.5, 10.5, 30.0], "elements": "Si O Si O O O O Si Si Si O Si Si O O O O O Si O O O Si Si O O Si O O Si Si O Si O O O O O Si O O Si O O O O O Si Si O O O O Si Si O O O O O O Si Si O O O O Si O Si O O O Hf Hf O Hf Hf O Hf Hf O O O O O O O O O Hf Hf Hf O O O O O O O Hf Hf Hf Hf O O O O Hf O O O Hf O O Hf O O O O O Hf O O O O O Hf O O O O Hf O Hf Hf Hf Hf O O O O O Hf O O O Po O Po O Po O Ta O O Ta O Po O O O O O O Ta Ta O O O", "tags": "11111001000011011001110101010110000100111000010100101100000111001011101122211121121121111122211112121112121211111212221211212212111211111211122111111111111111111111111111", "positions_angstrom": [[6.499, 6.808, 9.784], [0.337, 1.063, 12.674], [0.892, 3.648, 10.545], [3.888, 2.609, 14.02], [7.134, 0.331, 9.709], [4.228, 0.771, 6.071], [3.615, 0.023, 8.425], [0.097, 6.57, 10.239], [8.544, 1.323, 6.186], [1.654, 8.799, 6.691], [7.317, 7.693, 6.168], [6.32, 3.353, 6.223], [4.145, 6.466, 13.948], [6.586, 2.698, 10.394], [10.498, 6.438, 8.612], [6.766, 5.597, 10.858], [3.64, 8.507, 11.276], [3.289, 8.769, 6.522], [4.272, 9.977, 7.04], [9.226, 7.108, 10.874], [7.268, 1.431, 18.109], [2.626, 10.316, 14.564], [1.027, 1.058, 5.902], [5.472, 2.923, 9.219], [3.034, 5.487, 8.088], [4.192, 2.116, 9.851], [7.544, 6.204, 6.81], [0.451, 5.136, 10.898], [8.376, 9.32, 8.051], [5.038, 3.622, 14.337], [6.532, 5.512, 12.446], [3.107, 3.1, 7.197], [0.102, 6.146, 7.032], [7.594, 2.522, 5.638], [7.888, 10.376, 5.771], [8.281, 1.352, 11.941], [9.104, 5.886, 6.503], [1.35, 9.315, 8.232], [2.991, 1.737, 10.892], [9.689, 0.202, 10.128], [1.282, 7.54, 10.882], [2.081, 4.222, 7.732], [1.308, 1.248, 7.508], [0.946, 4.78, 6.725], [2.177, 1.953, 5.124], [3.234, 5.832, 10.724], [8.712, 1.345, 7.831], [6.945, 1.253, 11.013], [7.343, 9.203, 6.771], [6.665, 4.953, 6.23], [6.127, 4.07, 13.106], [1.139, 9.95, 5.644], [5.816, 0.481, 11.884], [4.028, 5.689, 9.321], [8.544, 0.18, 8.955], [5.803, 9.532, 7.163], [6.145, 2.661, 7.701], [0.892, 7.412, 6.382], [7.179, 6.339, 8.389], [7.732, 6.219, 13.262], [1.358, 3.62, 9.013], [9.869, 1.265, 11.415], [2.012, 0.276, 8.619], [4.918, 3.121, 5.386], [4.321, 5.052, 14.672], [10.025, 1.533, 5.542], [1.845, 0.904, 10.06], [2.714, 7.151, 11.524], [5.032, 4.451, 9.251], [3.613, 2.255, 5.897], [6.67, 8.211, 10.7], [4.961, 6.997, 9.263], [1.986, 9.655, 23.027], [8.992, 7.984, 24.158], [0.253, 5.547, 22.549], [0.214, 6.286, 20.567], [8.996, 2.69, 21.961], [2.106, 1.692, 13.802], [9.002, 4.558, 23.055], [3.606, 5.32, 18.702], [5.515, 7.95, 20.42], [7.243, 6.739, 24.285], [3.679, 9.068, 17.041], [7.169, 1.074, 21.721], [5.49, 1.591, 23.732], [1.896, 9.731, 19.36], [3.727, 8.86, 20.758], [0.071, 3.663, 17.378], [2.014, 1.797, 19.959], [9.11, 4.389, 19.235], [3.733, 0.256, 23.564], [7.234, 0.255, 23.576], [5.49, 7.992, 24.151], [5.575, 4.568, 19.082], [3.74, 3.644, 21.501], [8.9, 4.157, 14.919], [5.363, 1.913, 19.832], [3.745, 9.178, 24.868], [8.991, 6.907, 18.557], [8.993, 1.588, 23.748], [0.217, 0.241, 19.885], [1.88, 2.554, 17.937], [3.669, 0.257, 19.769], [3.753, 5.55, 22.548], [3.835, 6.269, 20.546], [1.992, 1.592, 23.73], [8.93, 1.871, 19.999], [1.981, 7.085, 22.351], [7.41, 5.548, 18.766], [3.768, 1.059, 21.718], [7.255, 8.867, 20.86], [1.197, 3.628, 14.255], [2.003, 2.654, 21.908], [5.503, 4.564, 23.045], [5.956, 7.222, 18.546], [0.232, 0.254, 23.575], [5.483, 7.084, 22.345], [3.742, 6.737, 24.288], [3.239, 0.912, 17.852], [0.238, 9.174, 24.876], [5.235, 6.501, 12.689], [7.217, 0.299, 19.821], [7.232, 9.176, 24.876], [2.773, 6.782, 13.125], [2.002, 4.562, 23.046], [0.243, 6.733, 24.294], [7.235, 3.622, 21.532], [7.258, 5.548, 22.547], [0.251, 3.61, 21.57], [8.957, 9.79, 19.301], [6.708, 8.7, 16.413], [5.492, 9.656, 23.016], [5.681, 2.858, 18.008], [0.196, 8.849, 20.879], [0.282, 5.552, 18.456], [9.008, 7.88, 20.392], [5.475, 2.654, 21.898], [1.989, 7.987, 24.156], [4.19, 6.225, 17.052], [0.616, 9.555, 16.532], [0.214, 1.077, 21.746], [8.996, 7.08, 22.35], [8.986, 9.651, 23.03], [1.946, 7.857, 20.385], [4.628, 7.675, 14.875], [8.965, 1.793, 16.286], [2.168, 3.089, 11.405], [5.406, 8.986, 12.162], [0.106, 1.364, 18.206], [7.976, 2.208, 14.642], [1.979, 6.826, 18.686], [8.698, 9.467, 16.235], [7.448, 3.867, 17.544], [2.254, 10.32, 16.37], [1.85, 4.33, 19.033], [10.103, 2.716, 10.737], [9.042, 2.668, 18.157], [9.108, 7.836, 15.133], [9.172, 7.632, 13.004], [3.771, 3.47, 17.624], [6.034, 2.932, 15.494], [7.295, 6.264, 20.629], [0.558, 5.893, 16.427], [5.49, 9.842, 19.326], [8.073, 10.483, 14.571], [0.087, 4.929, 14.899], [5.046, 7.888, 16.793], [3.221, 0.924, 12.22], [1.767, 1.689, 15.977], [10.499, 6.212, 13.466]]}, "structure_after_r2SCAN": {"cell_angstrom": [10.5, 10.5, 30.0], "elements": "Si O Si O O O O Si Si Si O Si Si O O O O O Si O O O Si Si O O Si O O Si Si O Si O O O O O Si O O Si O O O O O Si Si O O O O Si Si O O O O O O Si Si O O O O Si O Si O O O Hf Hf O Hf Hf O Hf Hf O O O O O O O O O Hf Hf Hf O O O O O O O Hf Hf Hf Hf O O O O Hf O O O Hf O O Hf O O O O O Hf O O O O O Hf O O O O Hf O Hf Hf Hf Hf O O O O O Hf O O O Po O Po O Po O Ta O O Ta O Po O O O O O O Ta Ta O O O", "tags": "11111001000011011001110101010110000100111000010100101100000111001011101122211121121121111122211112121112121211111212221211212212111211111211122111111111111111111111111111", "positions_angstrom": [[6.484, 6.876, 9.768], [0.331, 1.063, 12.61], [0.913, 3.671, 10.55], [3.759, 2.714, 13.813], [7.137, 0.351, 9.708], [4.228, 0.771, 6.071], [3.615, 0.023, 8.425], [-0.011, 6.561, 10.234], [8.544, 1.323, 6.186], [1.654, 8.799, 6.691], [7.317, 7.693, 6.168], [6.32, 3.353, 6.223], [3.955, 6.615, 13.824], [6.587, 2.742, 10.365], [10.498, 6.438, 8.612], [6.678, 5.662, 10.846], [3.513, 8.611, 11.09], [3.289, 8.769, 6.522], [4.272, 9.977, 7.04], [9.091, 7.026, 10.844], [7.032, 1.709, 17.868], [2.536, 10.367, 14.488], [1.027, 1.058, 5.902], [5.46, 2.952, 9.208], [3.034, 5.487, 8.088], [4.198, 2.107, 9.828], [7.544, 6.204, 6.81], [0.466, 5.156, 10.897], [8.376, 9.32, 8.051], [4.816, 3.778, 14.254], [6.382, 5.635, 12.422], [3.107, 3.1, 7.197], [0.102, 6.146, 7.032], [7.594, 2.522, 5.638], [7.888, 10.376, 5.771], [8.291, 1.455, 11.901], [9.104, 5.886, 6.503], [1.35, 9.315, 8.232], [3.007, 1.715, 10.866], [9.683, 0.209, 10.12], [1.12, 7.614, 10.826], [2.081, 4.222, 7.732], [1.308, 1.248, 7.508], [0.946, 4.78, 6.725], [2.177, 1.953, 5.124], [3.154, 5.942, 10.668], [8.712, 1.345, 7.831], [6.947, 1.303, 10.988], [7.343, 9.203, 6.771], [6.665, 4.953, 6.23], [5.959, 4.202, 13.083], [1.139, 9.95, 5.644], [5.867, 0.552, 11.916], [4.013, 5.734, 9.313], [8.544, 0.18, 8.955], [5.803, 9.532, 7.163], [6.145, 2.661, 7.701], [0.892, 7.412, 6.382], [7.179, 6.339, 8.389], [7.517, 6.407, 13.262], [1.405, 3.619, 9.031], [9.864, 1.299, 11.369], [2.012, 0.276, 8.619], [4.918, 3.121, 5.386], [4.06, 5.195, 14.547], [10.025, 1.533, 5.542], [1.832, 0.922, 10.044], [2.583, 7.279, 11.403], [4.981, 4.463, 9.285], [3.613, 2.255, 5.897], [6.565, 8.285, 10.698], [4.952, 7.03, 9.205], [1.756, 9.896, 22.731], [8.762, 8.225, 23.861], [0.022, 5.788, 22.253], [-0.021, 6.559, 20.259], [8.765, 2.94, 21.685], [2.031, 1.734, 13.675], [8.771, 4.799, 22.758], [3.348, 5.545, 18.424], [5.295, 8.197, 20.142], [7.012, 6.98, 23.989], [3.468, 9.239, 16.954], [6.93, 1.328, 21.435], [5.26, 1.833, 23.435], [1.667, 9.983, 19.012], [3.493, 9.115, 20.474], [-0.236, 3.88, 16.816], [1.8, 2.034, 19.668], [8.95, 4.594, 18.871], [3.503, 0.498, 23.268], [7.004, 0.497, 23.28], [5.259, 8.234, 23.854], [5.351, 4.823, 18.773], [3.501, 3.903, 21.183], [8.753, 3.941, 14.378], [5.108, 2.136, 19.548], [3.514, 9.42, 24.571], [8.773, 7.154, 18.252], [8.762, 1.829, 23.451], [-0.001, 0.498, 19.608], [1.69, 2.761, 17.652], [3.47, 0.508, 19.508], [3.522, 5.792, 22.251], [3.618, 6.522, 20.239], [1.761, 1.833, 23.433], [8.691, 2.095, 19.721], [1.751, 7.326, 22.054], [7.194, 5.778, 18.482], [3.529, 1.318, 21.434], [7.039, 9.113, 20.585], [1.166, 3.692, 14.137], [1.77, 2.902, 21.63], [5.272, 4.806, 22.748], [5.845, 7.487, 18.266], [0.001, 0.495, 23.278], [5.253, 7.325, 22.049], [3.512, 6.978, 23.992], [3.075, 1.164, 17.59], [0.008, 9.415, 24.58], [5.061, 6.609, 12.585], [6.99, 0.533, 19.563], [7.002, 9.418, 24.58], [2.599, 6.984, 13.014], [1.771, 4.803, 22.75], [0.012, 6.974, 23.998], [7.006, 3.873, 21.221], [7.027, 5.79, 22.251], [0.019, 3.863, 21.272], [8.738, 10.04, 19.005], [6.448, 9.115, 16.171], [5.261, 9.898, 22.719], [5.441, 3.117, 17.694], [-0.021, 9.12, 20.593], [0.055, 5.837, 18.106], [8.797, 8.12, 20.107], [5.24, 2.902, 21.606], [1.758, 8.228, 23.86], [4.03, 6.471, 16.841], [0.357, 9.703, 16.29], [-0.007, 1.335, 21.454], [8.765, 7.322, 22.053], [8.756, 9.892, 22.734], [1.719, 8.112, 20.095], [4.486, 7.872, 14.676], [8.684, 1.865, 16.081], [2.166, 3.05, 11.427], [5.212, 9.103, 12.061], [-0.11, 1.675, 17.948], [7.675, 2.177, 14.438], [1.758, 7.063, 18.405], [8.552, 9.592, 16.07], [7.236, 4.126, 17.235], [2.034, 10.434, 16.25], [1.542, 4.547, 18.662], [10.12, 2.739, 10.691], [8.761, 2.865, 17.867], [8.814, 7.879, 15.077], [9.119, 7.591, 13.008], [3.522, 3.725, 17.342], [5.699, 3.094, 15.463], [7.098, 6.497, 20.333], [0.417, 6.124, 16.14], [5.276, 10.07, 19.055], [8.137, 10.535, 14.305], [-0.084, 4.758, 14.891], [4.881, 8.152, 16.584], [3.263, 0.835, 12.153], [1.546, 1.779, 15.76], [10.299, 6.094, 13.458]]}, "run_times": ["melt and quench of 2 cells with the learned potential PET-MAD, 64 runs (170 atoms): 2,126 to 9,686 s each on 4 vCPUs (AMD EPYC, Intel Xeon).", "r²SCAN relaxation, 126 runs (170 atoms): 477 to 2,727 s each on 16 vCPUs (AMD EPYC, Intel Xeon).", "HSE06 single point, 4 runs (170 atoms): 732 to 1,342 s each on 16 vCPUs (AMD EPYC, Intel Xeon)."]}